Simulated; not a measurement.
{"series": "on α-cristobalite SiO₂(101) with 4.9 single silanols per nm²: first TaCl₅ binds at O–H and loses Cl as HCl; then H₂O replaces the grafted group's Cl with OH, releasing HCl (four times); and in this step a precursor of Si binds at the grafted group's O–H and loses NMe₂ as HNMe₂", "what_changes": "the rest of the precursor", "about": "These values are gathered from the members' own records, and the series may have further members that aren't given here. A pair of members is compared in the methods that have both. The methods disagree on it if two put it in opposite orders, each by more than any stated margin, and it's otherwise too close to tell if one is within that margin. Signs are counted likewise. A percentage is null where the mean size is within the margin. Agreement between methods doesn't show that they're right.", "quantities": [{"quantity": "the reaction energy, in eV", "methods_and_checks": ["Plane-wave PAW DFT on slabs in VASP 6.6.1, with no zero-point terms. A learned potential proposed the structures, r²SCAN+rVV10 converged them, and any other method is a single point on those. This sort of step missed our check against measurements. Against 4 measured apparent activation energies, of silanes with silica's OH and of water with Al–CH₃, with zero-point terms added, r²SCAN+rVV10 was off by 0.27 eV on average (31% of their mean size), and too low in 2. On the same structures the error was 0.26 eV (30%) in HSE06-D3(BJ), 0.28 eV (33%) in rev-vdW-DF2, 0.48 eV (56%) in RPBE. Of 5 differences over 0.3 eV between those cases, r²SCAN+rVV10 had the right sign in 3, and was off by 0.45 eV (55%) on average. One reference was measured in supercritical CO₂, and one is our slope through two measured rates. No barrier of a metal precursor, or on a nitride, was checked. As a rough test of energies, one molecule's ligand exchanges in r²SCAN+rVV10 released this share of a whole cycle's measured heat, which includes the film's condensation: 72% for Al₂O₃. These checks, and any counts of repeated searches, are from calculations in our DFT code, another code. On our DFT code's structures for 81 cases, VASP's barriers and energies differed from that code's by a mean 0.016 eV in r²SCAN+rVV10 (1.4% of their mean size), by 0.009 eV or less in HSE06-D3(BJ) and RPBE (under 1%), and by 0.031 eV in rev-vdW-DF2 (3%). In the 38 quickest of 64 cases that were repeated whole, r²SCAN+rVV10's values differed by a median 0.013 eV (1%). But three of those searches ended with another path or site, and had values up to fourfold, or 1.5 eV, apart. RPBE has no dispersion term, so can put a state that dispersion binds, as it does a large adsorbed molecule, far too high. The methods' agreement is therefore also counted without it. A value “on a cluster” is a hybrid's on the slab, corrected to the named method on a cluster that is cut from it, and so isn't independent of that hybrid's."], "members": [{"member": "SiH(NMe₂)₃", "note": "Its own record lists a doubt. In RPBE another of its products lies lower.", "r²SCAN+rVV10": -1.22, "HSE06-D3(BJ)": -1.26, "rev-vdW-DF2": -1.11, "RPBE": -0.51}, {"member": "SiMe₃(NMe₂)", "note": "Its own record lists a doubt.", "r²SCAN+rVV10": -1.18, "HSE06-D3(BJ)": -1.21, "rev-vdW-DF2": -1.09, "RPBE": -0.68, "ωB97M-V on a cluster": -1.22}], "agreement": {"margin": 0.03, "all methods but RPBE and ωB97M-V on a cluster": {"on_each_member's_sign": {"agree": 2, "disagree": 0}, "on_each_pair's_order": {"agree": 0, "disagree": 0, "too_close_to_tell": 1}}, "all methods": {"on_each_member's_sign": {"agree": 2, "disagree": 0}, "on_each_pair's_order": {"agree": 0, "disagree": 1}}, "HSE06-D3(BJ) against r²SCAN+rVV10": {"on_each_member's_sign": {"agree": 2, "disagree": 0}, "on_each_pair's_order": {"agree": 1, "disagree": 0}, "mean_difference": -0.035, "mean_absolute_difference_as_percent_of_the_mean_size": 2.9, "mean_absolute_difference_in_changes_between_members_as_percent_of_their_mean_size": 25.0}, "rev-vdW-DF2 against r²SCAN+rVV10": {"on_each_member's_sign": {"agree": 2, "disagree": 0}, "on_each_pair's_order": {"agree": 0, "disagree": 0, "too_close_to_tell": 1}, "mean_difference": 0.1, "mean_absolute_difference_as_percent_of_the_mean_size": 8.3, "mean_absolute_difference_in_changes_between_members_as_percent_of_their_mean_size": 50.0}, "RPBE against r²SCAN+rVV10": {"on_each_member's_sign": {"agree": 2, "disagree": 0}, "on_each_pair's_order": {"agree": 0, "disagree": 1}, "mean_difference": 0.605, "mean_absolute_difference_as_percent_of_the_mean_size": 50.4, "mean_absolute_difference_in_changes_between_members_as_percent_of_their_mean_size": 525.0}}}]}